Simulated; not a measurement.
{"formula": "PbZn2(BO3)2", "space_group": "Pccn", "property": "relaxed structure and formation energy", "method": {"name": "r²SCAN", "program": "dft", "known_error": "On oxides and halides in our tests, it missed measured formation enthalpies by 0.07 eV per atom and volumes by 1% on average. Its competing phases and elements may have used any of our builds. Put on one zero, their energies agreed within 0.13 meV per atom in nine of ten, but about one magnetic run in fifty ended in another state."}, "notes": ["A learned potential took the relaxation's first steps, and DFT finished it. No distortion of lower symmetry was looked for, except any that an order of spins or orbitals brings, so the crystal may be unstable against one.", "The values with spin–orbit coupling rest on a further run, with no atom moved. All the others leave it out. In our tests on four compounds of Pb, formation energies lay 0.12 eV per atom below measured enthalpies on average without the coupling, and 0.03 below with it.", "The hull is built from a list of measured and predicted phases of these elements, in the same method. Most of those were relaxed by a learned potential and then loosely by DFT, which in a few left the potential's cell as it was.", "Without spin–orbit coupling, which lowers free atoms of Tl, Pb, Bi and Po, the cohesive energy is too high.", "A label such as O1 counts that element's sites, in the structure's order.", "The formation energy is relative to fcc Pb, hcp Zn, α-rhombohedral B and O₂ molecules.", "Our list of phases has no other structure of this formula, so none was compared.", "The gap in r²SCAN is typically 20 to 30% too narrow, by our tests.", "With spin–orbit coupling a gap in r²SCAN is usually too narrow, so it needn't be nearer the real one than the gap without."], "caution": "Some of these results are doubtful; see the notes after them.", "values": {"formation_energy_eV_per_atom": -2.038, "energy_above_hull_meV_per_atom": 4, "cohesive_energy_eV_per_atom": 5.24, "band_gap_eV": 3.9, "gap_is_direct": false, "least_direct_gap_eV": 3.93, "density_g_per_cm3": 5.13, "volume_Å3_per_atom": 13.4, "magnetic_order": "none", "formation_energy_with_spin_orbit_eV_per_atom": -2.01, "band_gap_with_spin_orbit_eV": 3.72, "least_direct_gap_with_spin_orbit_eV": 3.75, "dimensions_of_bonding": 3, "is_polar": false, "nearest_neighbours_Å": {"B–O": 1.37, "Zn–O": 1.94, "Pb–O": 2.29}, "neighbours": {"Pb": "4 O (2 at 2.29 and 2 at 2.50 Å) [PbO₄, all to one side, with angles of 80, 85, 90 and 159°]", "Zn": "4 O (3 at 1.94 and 1 at 1.96 Å) [ZnO₄ tetrahedron, angles 104 to 115°]", "B": "3 O (1 at 1.37 and 2 at 1.38 Å)", "O1": "1 B at 1.38 Å, 1 Zn at 1.96 Å (B–O–Zn 118°) and 1 Pb at 2.29 Å", "O2": "1 B at 1.37 Å, 1 Zn at 1.94 Å (B–O–Zn 115°) and 1 Pb at 2.50 Å", "O3": "1 B at 1.38 Å and 2 Zn at 1.94 Å"}, "shortest_distances_of_other_pairs_Å": {"Zn–Zn": 3.26, "Pb–Zn": 3.62}, "lowest_mixture_of_other_formulas": [{"formula": "Pb2B2O5", "space_group": "P1", "share_of_atoms": 0.409, "formation_energy_eV_per_atom": -2.056, "structure_is_from": "the Materials Project"}, {"formula": "Zn4B6O13", "space_group": "I-43m", "share_of_atoms": 0.348, "formation_energy_eV_per_atom": -2.308, "structure_is_from": "the Materials Project"}, {"formula": "ZnO", "space_group": "P6_3mc", "share_of_atoms": 0.242, "formation_energy_eV_per_atom": -1.636, "structure_is_from": "the Materials Project"}], "energy_above_that_mixture_meV_per_atom": 4}, "measured": ["Measured at 290 K: a = 4.967 Å, b = 11.171 Å and c = 10.599 Å (Chen et al., Acta Crystallographica C, 2005; COD 2014308). The relaxed volume is 0.2% larger. In the measured cell, the relaxed fractional coordinates put every atom within 0.04 Å of its measured place.", "Measured: volume 13.37 Å³/atom (290 K, diffraction)."], "structure": {"cell": {"a": 4.967, "b": 11.18, "c": 10.616}, "sites": [["Pb", "4c", 0.25, 0.25, 0.0646], ["Zn", "8e", 0.1817, 0.0002, 0.3496], ["B", "8e", 0.1952, 0.603, 0.5841], ["O", "8e", 0.0781, 0.1262, 0.9125], ["O", "8e", 0.1557, 0.6236, 0.9776], ["O", "8e", 0.1813, 0.5541, 0.1882]], "relaxed_in": "r²SCAN", "before_relaxation": {"source": "a measured one from the Crystallography Open Database", "space_group": "Pccn", "cell": {"a": 4.967, "b": 11.171, "c": 10.599}, "sites": [["Pb", "4c", 0.25, 0.25, 0.0647], ["Zn", "8e", 0.1769, 0.0017, 0.3501], ["B", "8e", 0.1894, 0.6023, 0.5837], ["O", "8e", 0.0832, 0.1277, 0.9122], ["O", "8e", 0.1574, 0.6227, 0.9784], ["O", "8e", 0.1893, 0.5539, 0.1883]]}}, "notes_on_the_results": {"notes": ["Through its 4 O, Pb shares corners with 4 Zn and 4 B. Through its 4 O, Zn shares corners with 2 Pb, 2 Zn (Zn–O–Zn 114°) and 4 B. Through its 3 O, B shares corners with 2 Pb and 4 Zn.", "The relaxed crystal is itself among the listed phases, one from the Materials Project, and the Materials Project or the COD lists a sample in its space group.", "No moments survive from a start with parallel spins.", "The band gap is indirect, from a point near k = (0.2, 0, 0) to Γ. At their nearest, the two edges' k-points lie 0.25 Å⁻¹ apart. The least direct gap lies at Γ. Here k is in the reciprocal axes of the conventional cell.", "Its band edges weren't searched for again with spin–orbit coupling, so its gap with that may be too wide."]}, "run_times": {"relaxation_and_ground_state": ["The learned potential PET-MAD, first guess at the structure, which DFT may not use (44 atoms): 17 s on 4 vCPUs (AMD EPYC).", "r²SCAN single point, 2 runs (44 atoms): 13 s (72 k-points) and 15 s (16 k-points, spin-polarised) on 16 vCPUs (AMD EPYC).", "r²SCAN single point (44 atoms, 12 k-points): 23 s on 4 vCPUs (AMD EPYC).", "r²SCAN relaxation (44 atoms, 16 k-points, 5 steps): 16 s on 16 vCPUs (AMD EPYC).", "r²SCAN single point with band energies, 2 runs (44 atoms, 16 k-points): 10 s (bands at 11 k-points) and 24 s (bands at 55 k-points) on 16 vCPUs (AMD EPYC).", "r²SCAN+SOC single point with band energies (44 atoms, 12 k-points, bands at 14 k-points): 45 s on 16 vCPUs (AMD EPYC).", "Together these used 35 vCPU-minutes."]}}